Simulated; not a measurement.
{"formula": "ZrTiSe4", "space_group": "P2/m", "property": "vacancy", "of": {"defect": "Se vacancy", "charge": 0}, "method": {"name": "r²SCAN+rVV10 supercell, relaxed in a fixed cell", "program": "dft", "known_error": "In 25 pure metals the vacancy's energy was 0.3 eV from the measured one on average and up to 1.1 eV off; no alloy or metallic compound was checked, and of magnetic compounds only two oxides, whose O vacancies were 0.3 and 0.9 eV too high."}, "notes": ["An element's sites are numbered in the order in which the structure lists them."], "caution": "The crystal's structure or ground state is in some doubt; see the notes after the results.", "structure": {"cell": {"a": 6.37, "b": 3.675, "c": 6.113, "beta": 90.06}, "sites": [["Zr", "1a", 0, 0, 0], ["Ti", "1e", 0.5, 0.5, 0], ["Se", "2m", 0.3456, 0, 0.248], ["Se", "2n", 0.1787, 0.5, 0.7436]], "relaxed_in": "r²SCAN+rVV10", "starting_structure": "a calculated one from the Materials Project"}, "values": {"formation_energy_with_its_atom_put_in_its_element_eV": null, "element_as": null, "change_of_net_moment_muB": null}, "ground_state": {"method": "r²SCAN+rVV10", "program": "dft", "energy_above_hull_meV_per_atom": 20, "magnetic_order": "none"}, "notes_on_the_results": {"notes": ["Its energy isn't settled. It changes the moments of atoms over 5.0 Å away by up to 0.3 μB, so either its own holes or electrons have settled far from it, or the whole supercell has turned magnetic. In a supercell of 48 atoms that repeats every 11.5 Å, the calculation gave 2.03 eV for the vacancy on Se1, against trigonal Se (space group P3_121). The cell's net moment changed by 1.27 μB. A lone vacancy's energy in this crystal may be very different, so nothing here counts as a value. A learned potential (PET-OMat) gave DFT its first guess.", "The remaining notes are on the crystal's structure and ground state.", "The ground state's bands, in r²SCAN+rVV10, touch or overlap only slightly, and that functional can close a real gap."]}, "run_times": {"this_property": ["The learned potential PET-OMat, relaxations of a supercell with a vacancy (47 atoms, 2 defect positions): 23 s on 16 vCPUs (AMD EPYC).", "r²SCAN+rVV10 relaxation in a fixed cell, 7 runs (16 k-points): from 39 s (48 atoms, 6 steps) to 1.8 min (47 atoms, spin-polarised, 5 steps) on 16 vCPUs, summing to 7.5 min.", "r²SCAN+rVV10 single point, 12 runs: from 9 s (6 atoms, 1,000 k-points) to 4.8 min (47 atoms, 5×5×5 k-mesh, spin-polarised) on 16 vCPUs, summing to 16 min.", "r²SCAN+rVV10 single point (6 atoms, 128 k-points): 12 s on 4 vCPUs (Intel Xeon).", "Together these used 6.3 vCPU-hours.", "Its runs, timed or not, include those on the perfect crystal, but not any shared ones behind its element's energy."]}}